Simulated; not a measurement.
{"formula": "LaPd6Pt6", "space_group": "Immm", "property": "relaxed structure and formation energy", "method": {"name": "r²SCAN", "program": "dft", "known_error": "On alloys and other crystals with few anions or none in our tests, it missed measured formation enthalpies by 0.05 eV per atom and volumes by 1.5% on average. Its competing phases and elements may have used any of our builds. Put on one zero, their energies agreed within 0.13 meV per atom in nine of ten, but about one magnetic run in fifty ended in another state."}, "notes": ["A learned potential took the relaxation's first steps, and DFT finished it. No distortion of lower symmetry was looked for, except any that an order of spins or orbitals brings, so the crystal may be unstable against one.", "The values with spin–orbit coupling rest on a further run, with no atom moved. All the others leave it out.", "The hull is built from a list of measured and predicted phases of these elements, in the same method. Most of those were relaxed by a learned potential and then loosely by DFT, which in a few left the potential's cell as it was.", "In our tests the cohesive energies of 22 transition metals missed by 0.4 eV per atom on average, and a compound carries its elements' errors in proportion.", "The states at the Fermi level are averaged over about 0.1 eV.", "A label such as Pd1 counts that element's sites, in the structure's order.", "The formation energy is relative to double hcp La, fcc Pd (ferromagnetic in r²SCAN, unlike the real metal; the moments lower that metal by about 10 meV per Pd atom) and fcc Pt.", "Our list of phases has no other structure of this formula, so none was compared."], "values": {"formation_energy_eV_per_atom": -0.358, "energy_above_hull_meV_per_atom": 34, "cohesive_energy_eV_per_atom": 5.18, "band_gap_eV": 0.0, "states_at_fermi_level_per_eV_per_atom": 1.16, "unenhanced_sommerfeld_coefficient_mJ_per_K2_per_mol_of_atoms": 2.73, "density_g_per_cm3": 14.78, "volume_Å3_per_atom": 16.84, "magnetic_order": "none", "formation_energy_with_spin_orbit_eV_per_atom": -0.355, "band_gap_with_spin_orbit_eV": 0.0, "states_at_fermi_level_with_spin_orbit_per_eV_per_atom": 1.07, "dimensions_of_bonding": 3, "is_polar": false, "nearest_neighbours_Å": {"Pd–Pt": 2.65, "Pt–Pt": 2.65, "Pd–Pd": 2.76, "La–Pd": 3.14}, "neighbours": {"La": "8 Pd (2 at 3.14, 2 at 3.18 and 4 at 3.25 Å) and 12 Pt (4 at 3.37 and 8 at 3.47 Å)", "Pd1": "7 Pd (1 at 2.76, 2 at 3.02 and 4 at 3.29 Å), 6 Pt (4 at 2.78 and 2 at 2.86 Å) and 1 La at 3.14 Å", "Pd2": "7 Pd (1 at 2.76, 2 at 2.96 and 4 at 3.29 Å), 6 Pt (4 at 2.77 and 2 at 2.81 Å) and 1 La at 3.18 Å", "Pd3": "6 Pt (4 at 2.65 and 2 at 2.79 Å), 4 Pd (2 at 2.96 and 2 at 3.02 Å) and 2 La at 3.25 Å [distorted icosahedron]", "Pt1": "4 Pt at 2.65 Å, 6 Pd (2 at 2.79, 2 at 2.81 and 2 at 2.86 Å) and 2 La at 3.37 Å [distorted icosahedron]", "Pt2": "4 Pt (2 at 2.65 and 2 at 2.66 Å), 6 Pd (2 at 2.65, 2 at 2.77 and 2 at 2.78 Å) and 2 La at 3.47 Å [icosahedron]"}, "lowest_mixture_of_other_formulas": [{"formula": "LaPt5", "space_group": "P6/mmm", "share_of_atoms": 0.462, "formation_energy_eV_per_atom": -0.83, "structure_is_from": "the Materials Project"}, {"formula": "Pd7Pt", "space_group": "Fm-3m", "share_of_atoms": 0.462, "formation_energy_eV_per_atom": -0.015, "structure_is_from": "Alexandria"}, {"formula": "Pd3Pt", "space_group": "Cmmm", "share_of_atoms": 0.077, "formation_energy_eV_per_atom": -0.026, "structure_is_by_analogy": true}], "energy_above_that_mixture_meV_per_atom": 34}, "structure": {"cell": {"a": 5.311, "b": 9.032, "c": 9.128}, "sites": [["La", "2a", 0, 0, 0], ["Pd", "4g", 0, 0.3474, 0], ["Pd", "4i", 0, 0, 0.3489], ["Pd", "4j", 0.5, 0, 0.2058], ["Pt", "4h", 0, 0.2711, 0.5], ["Pt", "8k", 0.25, 0.25, 0.25]], "relaxed_in": "r²SCAN", "before_relaxation": {"source": "a calculated one from the Alexandria database", "space_group": "Immm", "cell": {"a": 5.345, "b": 9.125, "c": 9.194}, "sites": [["La", "2a", 0, 0, 0], ["Pd", "4g", 0, 0.3474, 0], ["Pd", "4i", 0, 0, 0.3488], ["Pd", "4j", 0.5, 0, 0.2064], ["Pt", "4h", 0, 0.2723, 0.5], ["Pt", "8k", 0.25, 0.25, 0.25]]}}, "notes_on_the_results": {"notes": ["The relaxed crystal is itself among the listed phases, one from Alexandria.", "No lower state came from starting with parallel or opposed spins."]}, "run_times": {"relaxation_and_ground_state": ["The learned potential PET-MAD, first guess at the structure, which DFT may not use (13 atoms): 12 s on 4 vCPUs (Intel Xeon).", "r²SCAN single point, 16 runs (13 atoms): from 13 s (160 k-points, light settings) to 32 s (160 k-points, spin-polarised, light settings) on 4 vCPUs, summing to 7.0 min.", "r²SCAN single point, 4 runs (13 atoms): from 10 s (384 k-points) to 24 s (160 k-points, spin-polarised, light settings) on 16 vCPUs (AMD EPYC), summing to 68 s.", "r²SCAN relaxation (13 atoms, 160 k-points, 5 steps): 16 s on 16 vCPUs (AMD EPYC).", "r²SCAN single point with band energies (13 atoms, 256 k-points, bands at 228 k-points): 21 s on 16 vCPUs (AMD EPYC).", "r²SCAN single point with density of states (13 atoms, 144 k-points, 1,152-point k-mesh for the density of states): 14 s on 16 vCPUs (AMD EPYC).", "r²SCAN+SOC single point with density of states (13 atoms, 144 k-points, 1,152-point k-mesh for the density of states): 54 s on 16 vCPUs (AMD EPYC).", "Together these used 75 vCPU-minutes."]}}